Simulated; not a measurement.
{"formula": "BaAgGa2Ge", "space_group": "Imm2", "property": "relaxed structure and formation energy", "method": {"name": "r²SCAN", "program": "dft", "known_error": "On alloys and other crystals with few anions or none in our tests, it missed measured formation enthalpies by 0.05 eV per atom and volumes by 1.5% on average. Its competing phases and elements may have used one too. Put on one zero, their energies agreed within 0.13 meV per atom in nine of ten, but about one magnetic run in fifty ended in another state."}, "notes": ["A learned potential took the relaxation's first steps, and DFT finished it. No distortion of lower symmetry was looked for, except any that an order of spins or orbitals brings, so the crystal may be unstable against one.", "The hull is built from a list of measured and predicted phases of these elements, in the same method. Most of those were relaxed by a learned potential and then loosely by DFT, which in a few left the potential's cell as it was.", "In our tests the cohesive energies of 22 transition metals missed by 0.4 eV per atom on average, and a compound carries its elements' errors in proportion.", "The states at the Fermi level are averaged over about 0.1 eV.", "A label such as Ga1 counts that element's sites, in the structure's order.", "The formation energy is relative to bcc Ba, fcc Ag, α-Ga and diamond Ge.", "Our list of phases has no other structure of this formula, so none was compared."], "values": {"formation_energy_eV_per_atom": -0.422, "energy_above_hull_meV_per_atom": 28, "cohesive_energy_eV_per_atom": 3.32, "band_gap_eV": 0.0, "states_at_fermi_level_per_eV_per_atom": 0.28, "unenhanced_sommerfeld_coefficient_mJ_per_K2_per_mol_of_atoms": 0.67, "density_g_per_cm3": 6.68, "volume_Å3_per_atom": 22.74, "magnetic_order": "none", "dimensions_of_bonding": 3, "is_polar": true, "nearest_neighbours_Å": {"Ga–Ge": 2.61, "Ag–Ga": 2.66, "Ba–Ge": 3.46}, "neighbours": {"Ba": "4 Ge at 3.46 Å, 8 Ga (4 at 3.48, 2 at 3.52 and 2 at 3.62 Å) and 4 Ag (2 at 3.54 and 2 at 3.60 Å)", "Ag": "6 Ga (2 at 2.66 and 4 at 3.22 Å), 2 Ge at 2.73 Å and 4 Ba (2 at 3.54 and 2 at 3.60 Å) [distorted cuboctahedron]", "Ga1": "1 Ge at 2.61 Å, 2 Ag at 2.66 Å, 2 Ga at 2.70 Å and 4 Ba at 3.48 Å", "Ga2": "2 Ge at 2.69 Å, 2 Ga at 2.70 Å, 4 Ag at 3.22 Å and 4 Ba (2 at 3.52 and 2 at 3.62 Å)", "Ge": "3 Ga (1 at 2.61 and 2 at 2.69 Å), 2 Ag at 2.73 Å and 4 Ba at 3.46 Å"}, "lowest_mixture_of_other_formulas": [{"formula": "BaGa4", "space_group": "I4/mmm", "share_of_atoms": 0.4, "formation_energy_eV_per_atom": -0.509, "structure_is_from": "the Materials Project"}, {"formula": "Ba2AgGe3", "space_group": "Fddd", "share_of_atoms": 0.24, "formation_energy_eV_per_atom": -0.621, "structure_is_by_analogy": true}, {"formula": "BaGa2Ge2", "space_group": "Pnma", "share_of_atoms": 0.2, "formation_energy_eV_per_atom": -0.49, "structure_is_by_analogy": true}, {"formula": "Ag", "share_of_atoms": 0.16}], "energy_above_that_mixture_meV_per_atom": 28}, "structure": {"cell": {"a": 4.47, "b": 4.624, "c": 11.001}, "sites": [["Ba", "2a", 0, 0, 0], ["Ag", "2b", 0, 0.5, 0.251], ["Ga", "2a", 0, 0, 0.6205], ["Ga", "2b", 0, 0.5, 0.7467], ["Ge", "2a", 0, 0, 0.383]], "relaxed_in": "r²SCAN", "before_relaxation": {"source": "a calculated one from the Alexandria database", "space_group": "Imm2", "cell": {"a": 4.558, "b": 4.643, "c": 11.062}, "sites": [["Ba", "2a", 0, 0, 0], ["Ag", "2b", 0, 0.5, 0.2515], ["Ga", "2a", 0, 0, 0.6209], ["Ga", "2b", 0, 0.5, 0.7474], ["Ge", "2a", 0, 0, 0.3835]]}}, "notes_on_the_results": {"notes": ["No moments survive from a start with parallel spins."]}, "run_times": {"relaxation_and_ground_state": ["The learned potential PET-MAD, first guess at the structure, which DFT may not use (5 atoms): 19 s on 4 vCPUs (AMD EPYC).", "r²SCAN single point, 4 runs (5 atoms): from 11 s (288 k-points, light settings) to 22 s (288 k-points, spin-polarised, light settings) on 4 vCPUs (AMD EPYC), summing to 67 s.", "r²SCAN relaxation (5 atoms, 320 k-points, 5 steps): 22 s on 4 vCPUs (AMD EPYC).", "r²SCAN single point with band energies (5 atoms, 432 k-points, bands at 326 k-points): 51 s on 4 vCPUs (AMD EPYC).", "Together these used 11 vCPU-minutes."]}}